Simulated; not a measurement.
{"formula": "C18H15ISn", "space_group": "P-1", "property": "Mössbauer parameters", "of": {"nucleus": "119Sn"}, "method": {"name": "r²SCAN+rVV10", "program": "dft", "known_error": "In our tests its isomer shifts missed 27 measured ones by 0.12 mm/s on average, and its splittings were typically a quarter off, and too large for tin(II)."}, "notes": ["The parameters are for atoms at rest. Velocities are for the γ ray of 23.87 keV. The splitting has the sign of eQVzz, for the excited level's tabulated quadrupole moment Q of −132 mb (Stone, IAEA, INDC(NDS)-0833, 2021).", "The isomer shift is against CaSnO₃ or SnO₂, from the density at the nucleus by a straight line that is fitted to the measured shifts of 27 sites. How well it ranks similar crystals hasn't been tested.", "Spin–orbit coupling is left out, which can move the gradients at and beside Sn and I. In our tests it moved some heavy elements' by next to nothing, and Bi's in Bi₂Se₃ by over half.", "The remaining notes are on the crystal's structure and ground state.", "In a crystal of molecules, the gap in r²SCAN+rVV10 was typically 35 to 45% narrower than by G₀W₀ in our tests."], "values": {"sites": {"Sn": {"isomer_shift_mm_per_s": 1.41, "quadrupole_splitting_mm_per_s": -2.65, "Vzz_1e21_V_per_m2": 31.9, "asymmetry": 0.07, "Vzz_axis": "at 72° to its shortest bond (to C)"}}}, "structure": {"cell": {"a": 9.409, "b": 9.397, "c": 9.882, "alpha": 76.53, "beta": 82.04, "gamma": 71.77}, "sites": [["Sn", "2i", 0.1635, 0.3854, 0.2695], ["C", "2i", 0.0177, 0.2749, 0.7744], ["C", "2i", 0.0308, 0.6919, 0.6958], ["C", "2i", 0.0399, 0.1176, 0.8023], ["C", "2i", 0.062, 0.7713, 0.5624], ["C", "2i", 0.0788, 0.9418, 0.1433], ["C", "2i", 0.1309, 0.6589, 0.7986], ["C", "2i", 0.1246, 0.626, 0.2007], ["C", "2i", 0.1939, 0.8132, 0.5309], ["C", "2i", 0.2195, 0.8442, 0.1144], ["C", "2i", 0.2624, 0.7017, 0.767], ["C", "2i", 0.243, 0.6867, 0.1441], ["C", "2i", 0.2949, 0.7768, 0.6327], ["C", "2i", 0.2878, 0.3088, 0.4509], ["C", "2i", 0.3271, 0.1554, 0.5187], ["C", "2i", 0.3304, 0.4141, 0.5034], ["C", "2i", 0.412, 0.3663, 0.6213], ["C", "2i", 0.4082, 0.1078, 0.6367], ["C", "2i", 0.4512, 0.2131, 0.6874], ["H", "2i", -0.0144, 0.7988, 0.4811], ["H", "2i", 0.1119, 0.3194, 0.7323], ["H", "2i", 0.1082, 0.599, 0.9035], ["H", "2i", 0.0609, 0.0644, 0.1208], ["H", "2i", 0.1502, 0.0411, 0.7823], ["H", "2i", 0.2182, 0.8717, 0.4258], ["H", "2i", 0.3406, 0.6746, 0.8468], ["H", "2i", 0.3104, 0.8916, 0.0675], ["H", "2i", 0.2951, 0.0717, 0.4797], ["H", "2i", 0.3004, 0.5341, 0.4529], ["H", "2i", 0.3539, 0.6118, 0.1219], ["H", "2i", 0.3998, 0.8052, 0.607], ["H", "2i", 0.4389, -0.0113, 0.6896], ["H", "2i", 0.4445, 0.4488, 0.661], ["H", "2i", 0.516, 0.1749, 0.7783], ["I", "2i", 0.3455, 0.2505, 0.0636]], "relaxed_in": "r²SCAN+rVV10", "starting_structure": "a measured one from the Crystallography Open Database"}, "ground_state": {"method": "r²SCAN+rVV10", "program": "dft", "energy_above_hull_meV_per_atom": 195, "magnetic_order": "none"}, "notes_on_the_results": {"notes": ["By Löwdin's projections, Sn's valence shell holds 1.12 s and 1.92 p electrons, of which the p orbital along the axis of Vzz holds 0.56 electrons, and the two across it 0.68 each on average. These counts move charge from anions to cations, so they compare only between sites with like neighbours, and to about 0.03 electron. In our tests an imbalance of under 0.2 electron followed the gradient poorly. In a few test crystals an s electron was worth about +3.6 mm/s of shift, and a p electron −0.4.", "The remaining notes are on the crystal's structure and ground state.", "Its volume ends 7% smaller than in the measured structure from which it began. The calculation leaves out thermal and zero-point expansion."]}, "run_times": {"this_property": ["r²SCAN+rVV10 single point with electric field gradients (70 atoms, 60 k-points): 40 s on 16 vCPUs (Intel Xeon).", "r²SCAN+rVV10 single point (70 atoms, 60 k-points): 60 s on 16 vCPUs (Intel Xeon).", "Together these used 27 vCPU-minutes."]}}